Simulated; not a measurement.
{"series": "SiH3CH3* → SiH2CH3* + H* on NiSi(111)", "what_changes": "the layer that covers the face", "about": "These values are gathered from the members' own records, and the series may have further members that aren't given here. A pair of members is compared in the methods that have both. The methods disagree on it if two put it in opposite orders, each by more than any stated margin, and it's otherwise too close to tell if one is within that margin. Signs are counted likewise. A percentage is null where the mean size is within the margin. Agreement between methods doesn't show that they're right.", "quantities": [{"quantity": "the top above the free molecule, in eV", "methods_and_checks": ["Plane-wave PAW DFT. rev-vdW-DF2 made the structures and vibrations, from starts that learned potentials proposed, and r²SCAN+rVV10, optB88-vdW and RPBE are single points on those structures. optB88-vdW is close kin to rev-vdW-DF2, so their agreement shows little. RPBE has no dispersion, so it binds large fragments too weakly, to the slab and to each other. A star marks what is adsorbed. Energies are electronic, with no zero-point energy unless they say so. PET-MAD ran with D3 dispersion. A covered cell keeps its whole layer, and no barrier to getting through that is counted. Against 15 barriers of small molecules on Ru, Rh, Ir and NiAl, derived from measurements (three are those of functionals that match molecular beams, one of them RPBE), the mean absolute error was 0.41 eV (46% of the mean size) in rev-vdW-DF2, 0.50 (55%) in r²SCAN+rVV10, 0.35 (39%) in optB88-vdW and 0.16 (18%) in RPBE. On average rev-vdW-DF2 put the 7 from the gas 0.56 eV (77%) too low, the 5 splittings on the surface 0.29 eV (31%) too low and the 3 recombinations 0.28 eV (22%) too high. In rev-vdW-DF2, 29 differences between them of over 0.2 eV (0.87 on average) were 58% off, and 86% had the right sign. So rev-vdW-DF2 missed our pass mark (0.2 eV and 25%, with differences under 50% off and 85% right in sign). RPBE met it. Trends between faces are barely tested. No measured case had a halogen, a precursor or a large ligand, or was on Mo or a silicide. That check is of clean faces. Among spectators only two values were checked, water's binding among O on Ru and CO's barrier to burning among O on Rh (with 0.44 of a layer, against the measured 0.5), and the mean absolute error was 0.18 eV (20% of the mean size) in rev-vdW-DF2, 0.33 (37%) in r²SCAN+rVV10, 0.18 (21%) in optB88-vdW and 0.27 (30%) in RPBE. These are too few for a pass."], "members": [{"member": "none", "rev-vdW-DF2": -0.2, "r²SCAN+rVV10": -0.3, "optB88-vdW": -0.13, "RPBE": 0.48}, {"member": "iPr-dad*, 1 in the cell, or 0.6 a nm² (iPr-dad is 1,4-diisopropyl-1,4-diazabutadiene, C8H16N2)", "note": "The saddle's mode hardly changes the reacting Si–H distance, so it's mainly another motion, such as a turn, a slide or an approach to the slab. Its own record lists doubts.", "rev-vdW-DF2": -0.17, "r²SCAN+rVV10": -0.23, "optB88-vdW": -0.18, "RPBE": 0.52}, {"member": "iPr-amd*, 2 in the cell, or 1.3 a nm² (iPr-amd is N,N'-diisopropylacetamidinate, C8H17N2)", "note": "On the lowest proposed path DFT couldn't converge this step's saddle, so the barrier is only an estimate, which may be too high or too low. Its own record lists doubts.", "rev-vdW-DF2": -0.21, "r²SCAN+rVV10": -0.37, "optB88-vdW": -0.17, "RPBE": 1.09}, {"member": "CH2CHCH2*, 2 in the cell, or 1.7 a nm²", "rev-vdW-DF2": -0.33, "r²SCAN+rVV10": -0.45, "optB88-vdW": -0.26, "RPBE": 0.44}, {"member": "(Cp)*, 3 in the cell, or 1.9 a nm² (Cp is cyclopentadienyl, C5H5)", "note": "Its own record lists doubts.", "rev-vdW-DF2": -0.14, "r²SCAN+rVV10": -0.24, "optB88-vdW": -0.15, "RPBE": 0.43}, {"member": "(EtCp)*, 3 in the cell, or 1.9 a nm² (EtCp is ethylcyclopentadienyl, C7H9)", "note": "In DFT a rough band between a minimum of the reactants and one of the products showed no saddle above both, so the top is the highest minimum on it. Its own record lists doubts.", "rev-vdW-DF2": -0.33, "r²SCAN+rVV10": -0.41, "optB88-vdW": -0.31, "RPBE": 0.41}, {"member": "Me-amd*, 3 in the cell, or 1.9 a nm² (Me-amd is N,N'-dimethylacetamidinate, C4H9N2)", "note": "Its own record lists doubts.", "rev-vdW-DF2": 0.02, "r²SCAN+rVV10": 0.07, "optB88-vdW": -0.02, "RPBE": 0.46}, {"member": "acac*, 3 in the cell, or 1.9 a nm² (acac is acetylacetonate, C5H7O2)", "rev-vdW-DF2": -0.16, "r²SCAN+rVV10": -0.22, "optB88-vdW": -0.19, "RPBE": 0.71}, {"member": "dmap*, 3 in the cell, or 1.9 a nm² (dmap is 1-dimethylamino-2-propoxide, C5H12NO)", "note": "Its own record lists doubts. ", "rev-vdW-DF2": -0.32, "r²SCAN+rVV10": -0.41, "optB88-vdW": -0.37, "RPBE": 0.5}, {"member": "PF3*, 3 in the cell, or 2.6 a nm²", "note": "Its own record lists doubts.", "rev-vdW-DF2": 0.14, "r²SCAN+rVV10": -0.1, "optB88-vdW": 0.19, "RPBE": 1.04}, {"member": "Si*, 3 in the cell, or 2.6 a nm²", "rev-vdW-DF2": -0.02, "r²SCAN+rVV10": -0.03, "optB88-vdW": 0.0, "RPBE": 0.73}, {"member": "CH3*, 6 in the cell, or 5.2 a nm²", "note": "The reactants are still whole on both sides of this saddle, so it only changes how they're bound. Its own record lists doubts.", "rev-vdW-DF2": 0.26, "r²SCAN+rVV10": 0.14, "optB88-vdW": 0.35, "RPBE": 1.25}, {"member": "Cl*, 8 in the cell, or 6.9 a nm²", "note": "Its own record lists doubts.", "rev-vdW-DF2": -0.06, "r²SCAN+rVV10": -0.39, "optB88-vdW": 0.18, "RPBE": 0.99}, {"member": "CO*, 10 in the cell, or 8.6 a nm²", "note": "Its own record lists doubts.", "rev-vdW-DF2": 0.62, "r²SCAN+rVV10": 0.59, "optB88-vdW": 0.62, "RPBE": 1.8}], "agreement": {"margin": 0.05, "all methods but RPBE": {"on_each_member's_sign": {"agree": 10, "disagree": 2, "too_close_to_tell": 2}, "on_each_pair's_order": {"agree": 63, "disagree": 9, "too_close_to_tell": 19}}, "all methods": {"on_each_member's_sign": {"agree": 2, "disagree": 10, "too_close_to_tell": 2}, "on_each_pair's_order": {"agree": 46, "disagree": 22, "too_close_to_tell": 23}}, "r²SCAN+rVV10 against rev-vdW-DF2": {"on_each_member's_sign": {"agree": 11, "disagree": 1, "too_close_to_tell": 2}, "on_each_pair's_order": {"agree": 67, "disagree": 6, "too_close_to_tell": 18}, "mean_difference": -0.104, "mean_absolute_difference_as_percent_of_the_mean_size": 52.0, "mean_absolute_difference_in_changes_between_members_as_percent_of_their_mean_size": 36.5}, "optB88-vdW against rev-vdW-DF2": {"on_each_member's_sign": {"agree": 11, "disagree": 1, "too_close_to_tell": 2}, "on_each_pair's_order": {"agree": 74, "disagree": 1, "too_close_to_tell": 16}, "mean_difference": 0.0329, "mean_absolute_difference_as_percent_of_the_mean_size": 24.8, "mean_absolute_difference_in_changes_between_members_as_percent_of_their_mean_size": 27.4}, "RPBE against rev-vdW-DF2": {"on_each_member's_sign": {"agree": 3, "disagree": 9, "too_close_to_tell": 2}, "on_each_pair's_order": {"agree": 56, "disagree": 8, "too_close_to_tell": 27}, "mean_difference": 0.839, "mean_absolute_difference_as_percent_of_the_mean_size": 394.3, "mean_absolute_difference_in_changes_between_members_as_percent_of_their_mean_size": 94.9}}}]}